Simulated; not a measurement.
{"formula": "CaSiO3", "space_group": "C2/c", "property": "surface energy and band edges", "of": {"face": "(1 1 -1)", "termination": "Ca, with O at 0.14 Å, SiO at 1.19 Å, O at 1.43 Å and Ca at 1.78 Å beneath it as cut"}, "method": {"name": "r²SCAN on a slab, with HSE06 for the band edges that are marked so", "program": "dft", "known_error": "In our tests on ten faces, ionisation energies were on average 0.4 eV off in HSE06 and 0.8 in r²SCAN, and up to 1.1 and 1.7 too low (MgO), and seven faces' affinities 0.3 and 0.4 eV off on average, and up to 0.9 and 1.2; the surface energy is untested."}, "notes": ["The band edges are the crystal's own, and leave out the face's states in the gap.", "The cut isn't flat, but goes round some atoms.", "The cut breaks 27.7 Ca–O (2.30 to 2.61 Å) bonds per nm², for the two new faces together.", "The slab is bare and stoichiometric. A learned potential (PET-OMat) chose its cut and starting positions, from which r²SCAN relaxed it, with its middle held. A reconstruction may have been missed.", "The remaining notes are on the crystal's structure and ground state.", "A real form can lie above another if it is made at high pressure or temperature. DFT can also misrank two forms, as r²SCAN puts rutile above anatase, and hcp Co above bcc.", "The gap in r²SCAN is typically 20 to 30% too narrow, by our tests."], "caution": "Some of these results are doubtful; see the notes after them.", "values": {"surface_energy_J_per_m2": 0.94, "ionisation_energy_eV": 7.1, "electron_affinity_eV": 1.64, "ionisation_energy_hse06_eV": 7.89, "electron_affinity_hse06_eV": 1.35, "gap_at_face_eV": 4.35, "filled_surface_states_above_valence_top_eV": 1.11, "tensile_surface_stress_averaged_over_directions_N_per_m": 0.5, "outer_atoms_move_out_from_slab_middle_A": {"Ca": -0.82}}, "structure": {"cell": {"a": 11.806, "b": 6.846, "c": 10.513, "beta": 111.26}, "sites": [["Ca", "4c", 0.25, 0.25, 0], ["Ca", "8f", 0.0869, 0.2407, 0.499], ["Si", "4e", 0, 0.8407, 0.25], ["Si", "8f", 0.1281, 0.4528, 0.2447], ["O", "4e", 0, 0.3581, 0.25], ["O", "8f", 0.0499, 0.0558, 0.8948], ["O", "8f", 0.1116, 0.3061, 0.7477], ["O", "8f", 0.1277, 0.4043, 0.096], ["O", "8f", 0.2293, 0.3989, 0.3876]], "relaxed_in": "r²SCAN", "starting_structure": "a measured one from the Crystallography Open Database", "slab": {"atoms": 90, "thickness_A": 16.4, "surface_cell": {"a": 6.82, "b": 10.59, "gamma": 89.5}}}, "ground_state": {"method": "r²SCAN", "program": "dft", "energy_above_hull_meV_per_atom": 17, "magnetic_order": "none"}, "notes_on_the_results": {"notes": ["Relaxing moves Ca atoms by up to 2.3 Å, so the values are of a face that has rearranged, and may no longer end as it was cut.", "Another cut of this face gives 0.91 J/m².", "The remaining notes are on the crystal's structure and ground state.", "The crystal lies 17 meV per atom above another structure of this formula, a measured one (COD 9005777) in space group P-1."]}, "run_times": {"this_property": ["The learned potential PET-OMat, first guess at the structure, which DFT may not use (30 atoms): 9 s on 4 vCPUs (Intel Xeon).", "The learned potential PET-OMat, screening and relaxations of candidate slabs, 4 runs: from 4.9 min (at most 128 atoms, 1 face) to 20 min (at most 128 atoms, 13 faces) on 16 vCPUs (AMD EPYC), summing to 40 min.", "r²SCAN relaxation in a fixed cell, 8 runs (cell with vacuum): from 27 s (60 atoms, 6 k-points, 8 steps) to 2.5 min (180 atoms, 4 k-points, 5 steps) on 16 vCPUs, summing to 9.2 min.", "r²SCAN single point, 12 runs: from 16 s (60 atoms, 20 k-points) to 1.8 min (180 atoms, 4 k-points, cell with vacuum) on 16 vCPUs, summing to 7.8 min.", "r²SCAN single point, 2 runs (30 atoms): 13 s (30 k-points) and 24 s (36 k-points) on 4 vCPUs.", "r²SCAN single point (60 atoms, 6 k-points, cell with vacuum): 3 s on one H100 GPU.", "r²SCAN single point with band energies, 4 runs (cell with vacuum): from 77 s (90 atoms, 6 k-points, bands at 17 k-points) to 4.7 min (180 atoms, 4 k-points, bands at 14 k-points) on 16 vCPUs (AMD EPYC), summing to 11 min.", "r²SCAN single point with band energies, 2 runs (30 atoms, bands at 1 k-point): 12 s (15 k-points) and 15 s (18 k-points) on 4 vCPUs (AMD EPYC).", "HSE06 single point with band energies (30 atoms, 15 k-points, bands at 1 k-point): 24 s on 16 vCPUs (AMD EPYC).", "HSE06 single point, 2 runs (2 k-points, cell with vacuum): 13 min (90 atoms) and 85 min (120 atoms) on 32 vCPUs (AMD EPYC).", "HSE06 single point, 2 runs (60 atoms, 4 k-points, cell with vacuum): 25 to 36 min each on 16 vCPUs (AMD EPYC).", "Together these used 86 vCPU-hours and 3 s of an H100.", "These runs were for 4 cuts of its faces together."]}}